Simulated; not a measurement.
{"formula": "CoVO4", "space_group": "Cmcm", "property": "effective masses", "method": {"name": "r²SCAN+U without spin–orbit coupling or phonons, as the bare bands' conductivity masses, averaged over each edge's carriers at 300 K", "program": "The DFT code and BoltzTraP2 26.3.1", "known_error": "We have no test on the edges of a gap that may lie between d levels, whose masses depend strongly on the functional and the U."}, "notes": ["A carrier's mass is the harmonic mean over directions.", "The distance to the next band is the least at one k-point, among the states within 0.1 eV of the edge.", "Coordinates of k are in the reciprocal axes of the conventional cell.", "The remaining notes are on the crystal's structure and ground state.", "In a compound of low-spin Fe, Co or Ni without moments, the gap in r²SCAN+U can be too wide as well as too narrow."], "caution": "Some of these results are doubtful; see the notes after them.", "structure": {"cell": {"a": 5.451, "b": 8.128, "c": 5.763}, "sites": [["Co", "4a", 0, 0, 0], ["V", "4c", 0, 0.3536, 0.25], ["O", "8f", 0, 0.2306, 0.0228], ["O", "8g", 0.2308, 0.9828, 0.25]], "relaxed_in": "r²SCAN+U (U = 2.3 eV on Co and 1 eV on V)", "starting_structure": "a calculated one from the Materials Project"}, "values": {"electron_mass_mₑ": 2.2, "electron_masses_by_direction_mₑ": {"along c": 1.3, "along b": 2.2, "along a": 6.4}, "electron_density_of_states_mass_mₑ": 2.5, "effective_density_of_conduction_states_at_300_K_per_cm3": 9.7e+19, "conduction_bottom_at": "Γ", "distance_to_the_next_conduction_band_eV": 0.59, "hole_mass_mₑ": 2.7, "hole_masses_by_direction_mₑ": {"along a": 1.2, "along c": 3.4, "along b": 44}, "hole_density_of_states_mass_mₑ": 8.3, "effective_density_of_valence_states_at_300_K_per_cm3": 6e+20, "valence_top_at": "zone-boundary point k = (0.5, 0.5, 0)", "distance_to_the_next_valence_band_eV": 0.29}, "ground_state": {"method": "r²SCAN+U", "program": "dft", "energy_above_hull_meV_per_atom": 38, "magnetic_order": "none"}, "notes_on_the_results": {"notes": ["HSE06 puts the valence top at zone-boundary point k = (0, 1, 0), so the holes' masses may differ from these.", "The remaining notes are on the crystal's structure and ground state.", "Only estimates put some other structures of this formula higher, so one may still be lower. They rest partly on a stored DFT result in the DFT code's r²SCAN+U+rVV10, shifted by a fit to the scale of the DFT code's r²SCAN+U, and partly on a structure that a learned potential relaxed, and DFT didn't."]}, "run_times": {"this_property": ["r²SCAN+U single point with band energies, 2 runs (12 atoms, 320 k-points): 10 s (bands at 1 k-point) and 15 s (bands at 80 k-points) on 4 vCPUs (AMD EPYC).", "r²SCAN+U single point with band energies, 4 runs (12 atoms, 320 k-points): from 10 s (bands at 290 k-points) to 11 s (bands at 320 k-points) on 16 vCPUs (AMD EPYC), summing to 42 s.", "BoltzTraP2, band interpolation and Boltzmann transport (12 atoms, 3 bands, 592 irreducible k-points): 8 s on 4 vCPUs (AMD EPYC).", "Together these used 13 vCPU-minutes."]}}